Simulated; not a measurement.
{"formula": "BaAg2O2", "space_group": "I4_1/amd", "property": "point defect", "of": {"defect": "F on O's site"}, "method": {"name": "HSE06 supercell at one k-point, with the atoms held where r²SCAN left them after a search in PBEsol, and corrected for its size", "program": "VASP 6.6.1, with our DFT code for the band gap and the permittivities, and pydefect 0.10.1 for the correction"}, "notes": ["Charges from +1 to −1 were calculated, in a supercell of 50 atoms whose images lie 10.7 Å apart. There, at one mean-value k-point, away from Γ, VASP relaxed ten defect structures with PBEsol, and then, with r²SCAN, the best at each charge that the defect held. A relaxation stops, often at its first step in the second functional, once it is predicted to gain under 4 meV more in the first or 8 meV in the second, and that gain is counted. One that runs out of steps may have up to 50 meV left. The size correction (after Kumagai and Oba) uses a static permittivity of 10.4 to 19.9 by axis.", "Only the nearest neighbours are listed, so longer bonds may be left out.", "The remaining notes are on the crystal's structure and ground state.", "r²SCAN puts Cu's and Ag's filled d levels too high, so such a compound's gap is typically 0.8 to 1.5 eV too narrow, and can close."], "caution": "Some of these results are doubtful; see the notes after them.", "structure": {"origin_choice": 2, "cell": {"a": 5.856, "c": 10.813}, "sites": [["Ag", "8c", 0, 0, 0], ["Ba", "4b", 0, 0.25, 0.375], ["O", "8e", 0, 0.25, 0.1363]], "relaxed_in": "r²SCAN", "starting_structure": "a calculated one from the Materials Project"}, "values": {"host_band_gap_eV": 3.06, "stable_charges": [1, 0, -1], "transition_levels": [{"charges": "+1/0", "above_valence_band_eV": 2.15, "below_conduction_band_eV": 0.91}, {"charges": "0/-1", "above_valence_band_eV": 2.18, "below_conduction_band_eV": 0.88}]}, "ground_state": {"method": "r²SCAN", "program": "our DFT code", "energy_above_hull_meV_per_atom": 17, "magnetic_order": "none"}, "notes_on_the_results": {"notes": ["VASP then ran HSE06 on three of the defect's structures and on the perfect cell, with the atoms held. Those are the states that were stable in r²SCAN or might become so, and the hybrid hasn't tested any other charge. The valence-band top is the perfect cell's highest level, moved by r²SCAN's step from its k-point to the true top, and the gap of 3.1 eV is HSE06's by our DFT code.", "As the Fermi level rises through the gap, the defect's charge goes from +1 to 0, then −1. (+1/0) lies 2.15 eV above the valence-band top and 0.91 eV below the conduction-band bottom. (0/−1) lies 2.18 eV above the valence-band top and 0.88 eV below the conduction-band bottom.", "Counting from the valence-band top, the study from r²SCAN's energies, in the same gap, has (+1/0) at 2.08 eV; (0/−1) at 2.14 eV.", "At a charge of +1, it has 2 Ag at 2.18 Å and 3 Ba at 2.67 to 3.10 Å, where O had 2 Ag at 2.08 Å and 3 Ba at 2.58 to 2.93 Å. At a charge of 0, with one unpaired electron and 67% of the atoms' spin on four Ag, one O and one F, it has 3 Ba at 2.53 to 2.87 Å and 2 Ag at 2.64 Å, where O had 2 Ag at 2.08 Å and 3 Ba at 2.58 to 2.93 Å. At a charge of −1, it has 3 Ba at 2.46 to 2.81 Å and 2 Ag at 2.89 Å, where O had 2 Ag at 2.08 Å and 3 Ba at 2.58 to 2.93 Å, and lies 0.3 Å off the site, and 2 Ag atoms have moved 0.8 Å away from the defect's site.", "The charge 0 is stable by only 0.02 eV, which is within this method's error, so it may not be stable at all. HSE06 often makes so wide a gap too narrow, by a few tenths of an eV or, in the widest, by over 2 eV, so levels may lie further from one edge or both than is given, and one just inside the true gap may be missed."], "on_the_method": {"known_error": "Twenty donors' levels were 0.13 eV from measured ones on average, but the eight deeper than 0.1 eV were 0.3 off and the worst 1.2."}}, "run_times": {"this_property": ["Our DFT code, r²SCAN single point (10 atoms, 75 k-points): 5 s on 4 vCPUs (Intel Xeon Platinum 8488C).", "Our DFT code, HSE06 single point (10 atoms, 75 k-points): 20 s on 16 vCPUs (AMD EPYC).", "Our DFT code, r²SCAN single point with band energies (10 atoms, 5×5×5 k-mesh, bands at 4 k-points): 8 s on 4 vCPUs (AMD EPYC).", "Our DFT code, r²SCAN DFPT Γ-point phonons, permittivity and Born charges with their ground state (10 atoms, 75 k-points, further k-points of its own for the field's response): 18 s on 16 vCPUs (AMD EPYC).", "pydefect, finite-size charge corrections, 11 runs: 2 to 3 s each on 4 vCPUs, summing to 27 s.", "Its runs, timed or not, include those on the perfect crystal, and the semilocal search for the defect's structures."]}}